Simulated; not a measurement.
{"formula": "Fr2AgF8", "space_group": "I4/mmm", "property": "refractive index and optical absorption", "method": {"name": "r²SCAN by independent particles, moved to HSE06's gap, without excitons, local fields, phonons or spin–orbit coupling", "program": "dft", "known_error": "We have no test on magnets, and in our tests on 54 other crystals with direct gaps over 1.2 eV, it missed the refractive index measured below the gap by 3% on average."}, "notes": ["The onsets share the error of HSE06's gap. We have no test on such magnets, and in our tests on 44 magnetic insulators of 3d metals HSE06 missed the measured gap by 0.7 eV on average.", "The remaining notes are on the crystal's structure and ground state.", "Nearly all the compounds of Fr from which the hull is built are copies of like elements' compounds, so a missing competing phase is likelier than usual.", "r²SCAN can choose the wrong magnetic order, or give one to a crystal that really has none."], "caution": "Some of these results are doubtful; see the notes after them.", "structure": {"cell": {"a": 6.499, "c": 10.079}, "sites": [["Fr", "4d", 0, 0.5, 0.25], ["Ag", "2a", 0, 0, 0], ["F", "4e", 0, 0, 0.2068], ["F", "4e", 0, 0, 0.4285], ["F", "8h", 0.209, 0.209, 0]], "relaxed_in": "r²SCAN", "starting_structure": "a guess, made by putting other elements into another crystal's structure, with its cell estimated from like compounds, by learned potentials and a fit to DFT's volumes"}, "values": {"refractive_index_at_long_wavelengths": 1.79, "electronic_permittivity": 3.22, "refractive_index_at_589_nm": 2.02, "refractive_index_at_589_nm_by_polarisation": {"across c": 1.71, "along c": 2.53}, "birefringence_at_long_wavelengths": 0.365, "birefringence_at_589_nm": 0.823, "abbe_number": null, "onset_of_direct_absorption_at_1_per_μm_eV": 2.45, "onset_above_band_gap_eV": 0.09, "onset_of_direct_absorption_at_10_per_μm_eV": 2.48, "direct_absorption_at_589_nm_per_μm": 0, "efficiency_of_an_ideal_solar_cell_0.5_μm_thick_by_direct_absorption_percent": 6.0}, "ground_state": {"method": "r²SCAN", "program": "dft", "energy_above_hull_meV_per_atom": 0, "magnetic_order": "antiferromagnetic"}, "notes_on_the_results": {"notes": ["Every transition is moved up by 1.43 eV, which makes the least direct gap 2.36 eV, as in HSE06. That is also its band gap.", "The transition across r²SCAN's least direct gap is forbidden or nearly so: its Kane energy 2|p|²/m is under 0.01 eV. No transition at that point up to 3.0 eV higher has a mean Kane energy of 1 eV.", "Some polarisation reaches 1 per μm at 2.40 eV, but from 2.77 to 3.66 eV none does, and only at 4.00 eV do they all. By axis, it is first reached at 3.94 eV across c and 2.40 eV along c. In between, the strongest absorption falls back to 0.00 per μm, at 2.95 eV.", "Up to 9 eV, the mean ε₂, smoothed by 0.1 eV, has 6 peaks, of which the lowest in energy and the most prominent are 4.2 at 2.5 eV, 7.0 at 4.1 eV, 1.5 at 4.8 eV and 8.0 at 5.8 eV.", "The mean index doesn't rise from 656 nm to 486, where it is 1.94 and 1.70, so it has no Abbe number.", "Sunlight (AM1.5G) offers 8.1 mA/cm² above the band gap of 2.36 eV, of which a film 500 nm thick on a mirror, with no reflection at its front, absorbs 3.2. With only the radiative loss of a perfect absorber with that gap, a film's efficiency would be 6.0%. That is as uncertain as the absorption near the edge.", "The shift exceeds the gap that it corrects, so the strength of the absorption near the edge is uncertain. Where that absorption is strong, the index is uncertain too, even at long wavelengths. In a magnet one shift for all transitions is crude, and those within an ion's own shell, which colour many such crystals, are missing.", "The order of its spins splits polarisations that the given structure makes alike, so the spread of the onsets is unsure, and the birefringence may owe something to that order.", "A weaker band lies below the main absorption, and the onset at 1 per μm may be either's.", "The remaining notes are on the crystal's structure and ground state.", "The crystal's relaxation began in space group C2/m with 11 atoms in the primitive cell, and ended within 0.03 Å of the higher symmetry of space group I4/mmm.", "Without a U, the gap in r²SCAN of a compound with moments on an open d shell can be several times too narrow."]}, "run_times": {"this_property": ["HSE06 single point with band energies (22 atoms, 12 k-points, bands at 4 k-points, spin-polarised): 20 s on 32 vCPUs (AMD EPYC).", "r²SCAN single point with independent-particle optics, 2 runs (22 atoms, 108 k-points, spin-polarised): 84 s (1 k-point for the optics, 31 empty bands) and 39 min (83 empty bands, k·p interpolation between the k-points) on 16 vCPUs (Intel Xeon).", "Together these used 11 vCPU-hours."]}}